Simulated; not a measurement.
{"formula": "Nb4InSiC2", "space_group": "P-6m2", "property": "Bader charges", "method": {"name": "r²SCAN, with Bader's analysis of the density", "program": "our DFT code", "known_error": "In our tests on over 100 crystals, our DFT code's and VASP's mean charges of an element differed by 0.01 e in the median, and by about 0.3 e at most, in perchlorates, where our DFT code's match a calculation with all the electrons."}, "notes": ["Sites are numbered by element in the order of the structure's list, and are given only where an element's atoms differ by 0.05 e or more.", "A Bader charge is not an oxidation state: in a salt it's usually smaller, and in an alloy it also counts how the atoms share the space.", "Our own script averages the atoms' charges, and gives any maximum of the density on a bond between two like atoms of a non-metal or metalloid to those atoms.", "Electrons between the atoms, as in an electride, count as an atom's unless the density has a maximum there."], "values": {"mean_charges_e": {"Nb": 1.29, "In": -0.53, "Si": -0.91, "C": -1.86}, "charges_of_unlike_sites_e": {"Nb1": 1.36, "Nb2": 1.22}, "mean_basin_volumes_Å3": {"Nb": 13.6, "In": 23.2, "Si": 18.4, "C": 11.5}}, "structure": {"cell": {"a": 3.205, "c": 13.383}, "sites": [["Nb", "2g", 0, 0, 0.3581], ["Nb", "2h", "1/3", "2/3", 0.1794], ["In", "1a", 0, 0, 0], ["Si", "1d", "1/3", "2/3", 0.5], ["C", "2i", "2/3", "1/3", 0.2666]], "relaxed_in": "r²SCAN", "starting_structure": "a calculated one from the Open Quantum Materials Database"}, "ground_state": {"method": "r²SCAN", "program": "our DFT code", "energy_above_hull_meV_per_atom": 68, "magnetic_order": "none"}, "run_times": {"this_property": ["Our DFT code, r²SCAN single point with Bader charges (8 atoms, 900 k-points): 20 s on 4 vCPUs (AMD EPYC)."]}}